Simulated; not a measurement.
{"material": "VPd₃ on Ge(001)", "family": "metallic compounds on silicon and germanium", "design": {"semiconductor": "Ge", "face": "(001)", "contact": "VPd3"}, "name": "VPd₃ on Ge(001)", "semiconductor": "Ge", "semiconductor_face": "(001)", "contact": "VPd3", "contact_structure": "relaxed from COD 2311010", "contact_space_group": "I4/mmm", "spin": "none, so any magnetic order is left out", "terminating_element": null, "segregated_element": null, "method": "Periodic cells of alternating semiconductor and contact, each with two interfaces and its own orientation of the contact, which takes the strain. The learned potential PET-MAD chose each cell's endings and arrangement. Our DFT code then relaxed all but the semiconductor's middle in r²SCAN (PAW, 480 eV). A barrier joins r²SCAN's Fermi level to the bulk's HSE06 band edges through the electrostatic potential in that middle, with spin–orbit coupling in the valence edge. It and the interface energy are means of the cell's two interfaces. The interface energy is against the bulk semiconductor and the strained contact, whose strain energy is the learned potential's, at the chemical potentials given, which are in the middle of any range that is left free, and against the pure element for any added atoms. That with no reservoir has each cell at the potentials that favour it least, of those that the two crystals allow. A relaxation has settled once its forces are under 0.12 eV/Å and the next step promises under 0.03 eV, or once they are under 0.35 eV/Å and two steps have gained under 0.03 eV.", "check_against_measurements": {"summary": "This method failed its comparison with measurements on such contacts. Against published barriers of 12 compound contacts on Si and Ge, half of them sputtered nitrides and most with one reading, it was 0.30 eV off (root mean square). The difference between two contacts was 0.36 eV off, which is worse than the 0.26 eV of predicting none, and had the right sign in only 7 of 18 pairs that differ by 0.2 eV or more. Three of the nitrides, including the worst miss, had an amorphous layer at the interface, which the calculation lacks, but it fails without them too. SiGe and interface energies are unchecked. So these values are this method's, and aren't known to be a real contact's.", "properties": {}}, "known_limit": "In the comparison with measurements, six of the seven contacts on Ge whose electron barriers were calculated under 0.35 eV measure 0.49 to 0.60 eV. So a low calculated electron barrier on Ge, or a high one for holes, is probably not a real contact's.", "notes": ["every interface is clean and at 0 K; the search lets the outer 3 to 4 Å of each crystal mix, which for a reactive metal can take up most or all of the contact, as that may be only 11 Å thick", "the search is short and can miss the lowest arrangement, and the barriers have no image lowering or band bending", "the k-mesh is shifted to leave out the zone's centre, so states at a band's very edge aren't sampled; a negative barrier means that the Fermi level lies in the band, and its size is rough", "VASP supplied the band edges' small steps from the k-mesh to the true extrema, and the spin–orbit shift"], "caution": "Some of these results are doubtful; see the notes after them.", "electron_barrier_eV": 0.6, "hole_barrier_eV": 0.06, "hse06_band_gap_eV": 0.65, "interface_energy_J_per_m2": -0.2, "interface_energy_with_no_reservoir_J_per_m2": 0.02, "values_are": "means over the cells", "cells_without_a_result": 0, "barrier_standard_error_eV": 0.07, "barrier_standard_error_is": "from the 0.14 eV by which such a contact's cells usually scatter", "chemical_potentials_against_the_elements_eV": {"Ge": 0.0, "V": -0.49, "Pd": -0.16}, "cells": [{"contact_face": "(100)", "contact_strains_percent": [4.5, 3.6], "area_angstrom2": 64.4, "formula": "Ge67Pd47V12", "electron_barrier_eV": 0.69, "hole_barrier_eV": -0.04, "interface_energy_J_per_m2": -0.19, "rough_electron_barriers_at_the_semiconductors_upper_and_lower_faces_from_the_field_in_its_middle_eV": [0.87, 0.52], "k_mesh": [4, 4, 1], "largest_force_eV_per_angstrom": 0.058, "relaxation_settled": true, "thickest_mixed_layer_angstrom": 2.0, "contact_atoms": 59, "contact_atoms_over_3.6_angstrom_from_the_semiconductors": 27, "structure_from_the_learned_potential": {"lattice_angstrom": [[8.027, 0.0, 0.0], [0.0, 8.027, 0.0], [-1.824, -3.409, 36.643]], "species": ["V", "V", "Pd", "Pd", "Pd", "Pd", "Pd", "Pd", "Ge", "Ge", "Ge", "Ge", "Ge", "Pd", "Pd", "Pd", "Pd", "Pd", "Pd", "Ge", "Ge", "Ge", "Ge", "Ge", "Ge", "Ge", "Ge", "Ge", "Ge", "Ge", "Ge", "Ge", "Ge", "Ge", "Ge", "Ge", "Ge", "Ge", "Ge", "Ge", "Ge", "Ge", "Ge", "Ge", "Ge", "Ge", "Ge", "Ge", "Ge", "Ge", "Ge", "Ge", "Ge", "Ge", "Ge", "Ge", "Ge", "Ge", "Ge", "Ge", "Ge", "Ge", "Ge", "Ge", "Ge", "Ge", "Ge", "Ge", "Ge", "Ge", "Ge", "Ge", "Ge", "Ge", "Ge", "Ge", "Ge", "Pd", "Pd", "Pd", "Pd", "Ge", "Pd", "Ge", "Ge", "Ge", "Pd", "Pd", "Pd", "Pd", "Pd", "Pd", "V", "V", "V", "V", "Pd", "Pd", "Pd", "Pd", "Pd", "Pd", "V", "V", "Pd", "Pd", "Pd", "Pd", "Pd", "Pd", "V", "V", "Pd", "Pd", "Pd", "Pd", "Pd", "Pd", "V", "V", "Pd", "Pd", "Pd", "Pd", "Pd", "Pd"], "cartesian_positions_angstrom": [[3.998, 3.261, -14.433], [7.954, 3.288, -14.408], [6.015, 5.443, -14.37], [1.974, 1.376, -14.277], [5.995, 1.449, -14.255], [1.968, 5.416, -14.155], [4.0, 7.41, -14.084], [7.977, 7.386, -14.066], [4.128, 5.214, -12.824], [7.832, 5.107, -12.683], [1.94, 3.25, -12.672], [1.948, 7.734, -12.485], [5.966, 7.927, -12.409], [5.952, 3.454, -12.4], [3.949, 1.545, -11.865], [0.039, 1.623, -11.855], [7.939, 6.882, -11.123], [3.943, 6.885, -11.078], [3.389, 4.091, -10.783], [6.006, 1.994, -10.284], [1.919, 1.874, -10.133], [5.954, 6.007, -9.889], [1.844, 5.966, -9.868], [5.97, 3.916, -8.62], [6.048, 0.073, -8.591], [2.098, 8.004, -8.51], [1.943, 3.872, -8.53], [0.032, 0.032, -7.139], [3.984, 3.99, -7.132], [7.948, 3.985, -7.122], [4.084, 0.035, -7.089], [4.021, 6.022, -5.701], [4.016, 2.02, -5.662], [-0.005, 6.034, -5.712], [-0.002, 2.0, -5.673], [6.02, 2.007, -4.257], [6.02, 6.02, -4.257], [2.007, 2.007, -4.257], [2.007, 6.02, -4.257], [6.02, 4.013, -2.838], [6.02, 8.027, -2.838], [2.007, 4.013, -2.838], [2.007, 8.027, -2.838], [0.0, 0.0, -1.419], [0.0, 4.013, -1.419], [4.013, 0.0, -1.419], [4.013, 4.013, -1.419], [0.0, 2.007, 0.0], [0.0, 6.02, 0.0], [4.013, 2.007, 0.0], [4.013, 6.02, 0.0], [2.007, 6.02, 1.419], [2.007, 2.007, 1.419], [6.02, 6.02, 1.419], [6.02, 2.007, 1.419], [2.007, 8.027, 2.838], [2.007, 4.013, 2.838], [6.02, 8.027, 2.838], [6.02, 4.013, 2.838], [4.013, 4.013, 4.257], [4.013, 0.0, 4.257], [8.027, 4.013, 4.257], [8.027, 0.0, 4.257], [3.994, 5.998, 5.707], [4.004, 2.024, 5.72], [8.032, 6.019, 5.663], [8.04, 2.009, 5.662], [6.063, 2.065, 7.1], [6.039, 5.952, 7.09], [1.969, 5.974, 7.145], [1.969, 2.027, 7.168], [6.076, -0.017, 8.408], [1.687, 7.988, 8.53], [6.503, 4.023, 8.587], [1.679, 4.01, 8.643], [3.934, 0.49, 9.485], [4.215, 4.001, 9.865], [7.795, -0.04, 10.084], [2.286, 7.774, 11.131], [1.872, 3.959, 11.144], [6.764, 3.922, 11.121], [0.367, 1.982, 11.465], [4.218, 2.066, 11.332], [0.279, 5.915, 11.456], [4.018, 5.958, 11.51], [5.942, 0.183, 11.649], [0.159, 7.975, 13.08], [6.155, 5.938, 13.018], [2.153, 1.999, 13.196], [6.248, 2.103, 13.196], [2.122, 5.881, 13.21], [4.114, 7.954, 13.272], [4.157, 3.944, 13.231], [0.172, 3.952, 13.448], [6.163, -0.039, 15.003], [2.099, -0.029, 15.046], [6.174, 4.024, 15.062], [2.178, 3.959, 15.096], [0.163, 1.954, 15.054], [4.192, 2.04, 15.023], [0.115, 5.991, 15.017], [4.179, 5.895, 15.037], [4.171, 3.971, 16.905], [0.143, 3.987, 16.874], [4.164, -0.033, 16.838], [0.152, -0.047, 16.919], [6.172, 6.072, 16.881], [2.144, 6.05, 16.862], [6.174, 1.899, 16.864], [2.172, 1.886, 16.876], [2.155, -0.036, 18.702], [6.158, -0.025, 18.712], [2.168, 3.965, 18.675], [6.166, 3.972, 18.667], [4.171, 2.03, 18.717], [0.155, 2.046, 18.692], [4.158, 5.938, 18.686], [0.152, 5.899, 18.721], [0.139, 3.96, 20.525], [4.172, 4.021, 20.516], [0.142, -0.018, 20.52], [4.162, -0.03, 20.474], [2.165, 5.943, 20.538], [6.162, 5.947, 20.544], [2.12, 1.955, 20.555], [6.217, 1.969, 20.547]]}, "structure_relaxed_in_r2scan": {"lattice_angstrom": [[8.027, 0.0, 0.0], [0.0, 8.027, 0.0], [-1.851, -3.358, 36.469]], "species": ["V", "V", "Pd", "Pd", "Pd", "Pd", "Pd", "Pd", "Ge", "Ge", "Ge", "Ge", "Ge", "Pd", "Pd", "Pd", "Pd", "Pd", "Pd", "Ge", "Ge", "Ge", "Ge", "Ge", "Ge", "Ge", "Ge", "Ge", "Ge", "Ge", "Ge", "Ge", "Ge", "Ge", "Ge", "Ge", "Ge", "Ge", "Ge", "Ge", "Ge", "Ge", "Ge", "Ge", "Ge", "Ge", "Ge", "Ge", "Ge", "Ge", "Ge", "Ge", "Ge", "Ge", "Ge", "Ge", "Ge", "Ge", "Ge", "Ge", "Ge", "Ge", "Ge", "Ge", "Ge", "Ge", "Ge", "Ge", "Ge", "Ge", "Ge", "Ge", "Ge", "Ge", "Ge", "Ge", "Ge", "Pd", "Pd", "Pd", "Pd", "Ge", "Pd", "Ge", "Ge", "Ge", "Pd", "Pd", "Pd", "Pd", "Pd", "Pd", "V", "V", "V", "V", "Pd", "Pd", "Pd", "Pd", "Pd", "Pd", "V", "V", "Pd", "Pd", "Pd", "Pd", "Pd", "Pd", "V", "V", "Pd", "Pd", "Pd", "Pd", "Pd", "Pd", "V", "V", "Pd", "Pd", "Pd", "Pd", "Pd", "Pd"], "cartesian_positions_angstrom": [[4.009, 3.271, -14.396], [7.942, 3.299, -14.331], [5.988, 5.407, -14.316], [1.97, 1.363, -14.284], [5.987, 1.473, -14.18], [1.961, 5.403, -14.114], [3.992, 7.401, -14.052], [7.973, 7.384, -14.06], [4.111, 5.231, -12.754], [7.834, 5.157, -12.662], [1.957, 3.234, -12.74], [1.956, 7.757, -12.463], [5.964, 7.823, -12.442], [5.949, 3.49, -12.313], [3.987, 1.53, -11.93], [0.006, 1.628, -11.89], [7.96, 6.909, -11.09], [3.932, 6.886, -11.02], [3.302, 4.014, -10.778], [6.002, 1.934, -10.288], [1.925, 1.81, -10.177], [5.978, 6.08, -9.863], [1.856, 5.974, -9.848], [5.964, 3.921, -8.69], [6.008, 0.11, -8.534], [2.066, 8.013, -8.484], [1.957, 3.852, -8.541], [0.01, 0.026, -7.112], [4.0, 3.999, -7.151], [7.938, 3.97, -7.164], [4.044, 0.042, -7.052], [4.024, 6.008, -5.694], [4.015, 2.04, -5.659], [-0.008, 6.005, -5.72], [-0.002, 2.007, -5.677], [6.02, 2.007, -4.257], [6.02, 6.02, -4.257], [2.007, 2.007, -4.257], [2.007, 6.02, -4.257], [6.02, 4.013, -2.838], [6.02, 8.027, -2.838], [2.007, 4.013, -2.838], [2.007, 8.027, -2.838], [0.0, 0.0, -1.419], [0.0, 4.013, -1.419], [4.013, 0.0, -1.419], [4.013, 4.013, -1.419], [0.0, 2.007, 0.0], [0.0, 6.02, 0.0], [4.013, 2.007, 0.0], [4.013, 6.02, 0.0], [2.007, 6.02, 1.419], [2.007, 2.007, 1.419], [6.02, 6.02, 1.419], [6.02, 2.007, 1.419], [2.007, 8.027, 2.838], [2.007, 4.013, 2.838], [6.02, 8.027, 2.838], [6.02, 4.013, 2.838], [4.013, 4.013, 4.257], [4.013, 0.0, 4.257], [8.027, 4.013, 4.257], [8.027, 0.0, 4.257], [4.016, 6.002, 5.715], [4.032, 2.02, 5.724], [8.034, 6.022, 5.647], [8.06, 2.001, 5.656], [6.097, 2.089, 7.123], [6.065, 5.918, 7.102], [1.971, 5.948, 7.12], [1.994, 2.054, 7.171], [6.139, -0.027, 8.402], [1.653, 7.977, 8.485], [6.674, 4.03, 8.622], [1.481, 4.019, 8.641], [3.977, 0.481, 9.435], [4.149, 3.664, 9.557], [7.838, 0.042, 10.159], [2.358, 7.418, 10.914], [2.084, 4.069, 11.095], [6.246, 4.117, 11.114], [0.207, 2.256, 11.365], [4.129, 2.009, 11.34], [0.189, 5.861, 11.37], [4.117, 5.819, 11.526], [5.923, 0.256, 11.639], [0.193, 8.04, 13.014], [6.138, 6.074, 13.076], [2.056, 2.085, 13.131], [6.213, 2.146, 13.167], [2.103, 5.93, 13.19], [4.033, 7.982, 13.243], [4.105, 3.941, 13.266], [0.15, 4.03, 13.276], [6.157, 0.015, 14.924], [2.021, 0.034, 14.929], [6.17, 4.076, 15.008], [2.089, 4.01, 15.094], [0.114, 2.021, 14.997], [4.129, 2.087, 14.954], [0.088, 6.051, 14.968], [4.135, 5.904, 15.0], [4.163, 4.003, 16.815], [0.074, 4.047, 16.801], [4.161, 0.012, 16.766], [0.069, 0.014, 16.872], [6.14, 6.11, 16.804], [2.096, 6.166, 16.783], [6.12, 1.97, 16.782], [2.13, 1.875, 16.797], [2.155, 0.0, 18.596], [6.1, 0.021, 18.572], [2.135, 4.02, 18.534], [6.119, 4.023, 18.624], [4.129, 2.099, 18.626], [0.111, 2.134, 18.59], [4.12, 5.958, 18.581], [0.113, 5.924, 18.635], [0.118, 3.987, 20.393], [4.123, 4.076, 20.427], [0.137, 0.034, 20.378], [4.114, 0.008, 20.348], [2.144, 5.989, 20.422], [6.105, 6.047, 20.431], [2.084, 2.018, 20.42], [6.175, 1.97, 20.43]]}}, {"contact_face": "(110)", "contact_strains_percent": [3.6, -1.5], "area_angstrom2": 64.4, "formula": "Ge72Pd53V15", "electron_barrier_eV": 0.56, "hole_barrier_eV": 0.1, "interface_energy_J_per_m2": -0.0, "depth_of_the_deepest_atom_whose_bonding_differs_from_the_bulks_angstrom": 4.2, "k_mesh": [4, 4, 1], "largest_force_eV_per_angstrom": 0.093, "relaxation_settled": true, "thickest_mixed_layer_angstrom": 3.4, "contact_atoms": 68, "contact_atoms_over_3.6_angstrom_from_the_semiconductors": 31, "structure_from_the_learned_potential": {"lattice_angstrom": [[-8.027, 0.0, 0.0], [-4.013, -8.027, 0.0], [-2.831, -2.22, 40.12]], "species": ["Pd", "Pd", "Pd", "Pd", "Pd", "Pd", "V", "V", "V", "Pd", "Pd", "Pd", "Ge", "Ge", "Ge", "Ge", "Pd", "Pd", "Pd", "Pd", "Ge", "Ge", "Pd", "Pd", "Ge", "Ge", "Ge", "Ge", "Ge", "Ge", "Ge", "Ge", "Ge", "Ge", "Ge", "Ge", "Ge", "Ge", "Ge", "Ge", "Ge", "Ge", "Ge", "Ge", "Ge", "Ge", "Ge", "Ge", "Ge", "Ge", "Ge", "Ge", "Ge", "Ge", "Ge", "Ge", "Ge", "Ge", "Ge", "Ge", "Ge", "Ge", "Ge", "Ge", "Ge", "Ge", "Ge", "Ge", "Ge", "Ge", "Ge", "Ge", "Ge", "Ge", "Ge", "Ge", "Ge", "Ge", "Ge", "Ge", "Ge", "Ge", "Pd", "Ge", "Pd", "Ge", "Pd", "Pd", "Pd", "Ge", "Ge", "Pd", "Pd", "Ge", "Pd", "Ge", "Ge", "Ge", "Pd", "Pd", "Pd", "V", "V", "V", "Pd", "Pd", "Pd", "Pd", "Pd", "Pd", "V", "V", "V", "Pd", "Pd", "Pd", "Pd", "Pd", "Pd", "Pd", "Pd", "Pd", "V", "V", "V", "Pd", "Pd", "Pd", "Pd", "Pd", "Pd", "Pd", "Pd", "Pd", "V", "V", "V", "Pd", "Pd", "Pd"], "cartesian_positions_angstrom": [[-3.48, -5.59, -16.467], [-7.532, -2.92, -16.438], [-7.576, -5.576, -16.423], [-3.519, -2.916, -16.388], [-3.592, -0.242, -16.381], [-7.482, -0.255, -16.372], [-5.472, -4.233, -15.297], [-9.547, -6.996, -15.27], [-1.595, -1.448, -15.193], [-5.522, -6.904, -15.083], [-9.563, -4.288, -14.83], [-5.514, -1.634, -14.76], [-7.752, -2.595, -13.996], [-3.608, -5.541, -13.972], [-7.465, -5.614, -13.916], [-3.394, -2.664, -13.751], [-3.467, -0.08, -13.545], [-7.515, -0.053, -13.54], [-6.006, -3.853, -12.767], [-9.53, -6.154, -12.555], [-5.503, -0.637, -12.258], [-1.463, -0.022, -12.092], [-4.187, -5.766, -11.526], [-8.017, -2.216, -11.502], [-3.871, -3.254, -11.289], [-7.93, -4.741, -11.217], [-10.223, -5.97, -10.086], [-5.977, -2.088, -10.075], [-1.963, -2.067, -10.049], [-6.058, -5.93, -9.973], [-6.03, -0.002, -8.651], [-2.126, -0.004, -8.6], [-9.946, -4.028, -8.523], [-5.928, -4.01, -8.436], [-0.04, -0.01, -7.208], [-4.079, 0.008, -7.118], [-7.97, -4.005, -7.077], [-3.917, -4.006, -7.067], [-4.01, -6.048, -5.702], [-8.026, -6.019, -5.676], [-8.03, -1.981, -5.694], [-4.01, -1.992, -5.674], [-6.02, -2.007, -4.257], [-2.007, -2.007, -4.257], [-6.02, -6.02, -4.257], [-10.033, -6.02, -4.257], [-6.02, 0.0, -2.838], [-2.007, 0.0, -2.838], [-6.02, -4.013, -2.838], [-10.033, -4.013, -2.838], [-4.013, -4.013, -1.419], [-8.027, -4.013, -1.419], [0.0, 0.0, -1.419], [-4.013, 0.0, -1.419], [-4.013, -2.007, 0.0], [-8.027, -2.007, 0.0], [-4.013, -6.02, 0.0], [-8.027, -6.02, 0.0], [-10.033, -6.02, 1.419], [-6.02, -6.02, 1.419], [-6.02, -2.007, 1.419], [-2.007, -2.007, 1.419], [-10.033, -4.013, 2.838], [-6.02, -4.013, 2.838], [-6.02, 0.0, 2.838], [-2.007, 0.0, 2.838], [-8.027, -8.027, 4.257], [-4.013, -8.027, 4.257], [-4.013, -4.013, 4.257], [-8.027, -4.013, 4.257], [-7.993, -6.001, 5.723], [-3.996, -6.039, 5.654], [-4.034, -1.978, 5.663], [-8.023, -2.038, 5.726], [-2.053, -2.004, 7.088], [-5.952, -6.012, 7.129], [-5.992, -2.045, 7.177], [-10.033, -5.968, 7.13], [-2.73, -3.967, 8.399], [-2.126, -0.017, 8.496], [-10.32, -7.956, 8.551], [-5.372, -4.078, 8.573], [-9.394, -5.571, 9.868], [-8.156, -7.856, 9.904], [-5.572, -1.925, 9.923], [-0.21, -0.065, 10.118], [-3.585, -3.746, 10.718], [-6.583, -4.481, 10.78], [-2.281, -1.285, 10.984], [-9.11, -3.587, 11.352], [-4.319, -5.948, 11.413], [-7.589, -1.674, 11.972], [-7.973, -6.791, 12.094], [-5.26, -2.657, 12.31], [-10.336, -5.241, 12.783], [-10.313, -7.777, 13.057], [-2.209, -0.22, 13.173], [-6.339, -5.128, 13.166], [-8.302, -3.714, 13.896], [-4.428, -6.548, 14.01], [-4.354, -1.035, 14.099], [-4.305, -3.828, 14.343], [-8.301, -1.224, 14.455], [-8.41, -6.376, 14.58], [-2.325, -2.46, 15.469], [-6.323, -2.467, 15.532], [-10.377, -5.124, 15.541], [-10.406, -7.803, 15.597], [-6.354, -5.126, 15.629], [-6.364, -7.803, 15.65], [-8.379, -3.778, 16.89], [-4.345, -1.145, 16.922], [-4.342, -6.465, 16.955], [-4.342, -3.781, 16.936], [-8.361, -1.142, 16.972], [-8.364, -6.469, 17.039], [-2.344, -2.461, 18.265], [-10.381, -7.816, 18.304], [-6.339, -5.131, 18.32], [-10.385, -5.129, 18.278], [-6.356, -2.466, 18.283], [-6.338, -7.815, 18.317], [-8.36, -6.474, 19.66], [-4.347, -3.8, 19.63], [-8.358, -1.127, 19.644], [-4.344, -6.473, 19.656], [-8.364, -3.792, 19.641], [-4.349, -1.132, 19.627], [-10.374, -5.134, 20.982], [-6.343, -2.466, 21.002], [-6.365, -7.815, 20.983], [-10.359, -7.816, 20.995], [-6.348, -5.133, 21.016], [-2.357, -2.466, 21.001], [-4.352, -1.149, 22.341], [-4.344, -6.463, 22.328], [-8.359, -3.799, 22.333], [-8.36, -1.131, 22.296], [-8.36, -6.472, 22.312], [-4.348, -3.791, 22.371]]}, "structure_relaxed_in_r2scan": {"lattice_angstrom": [[-8.027, 0.0, 0.0], [-4.013, -8.027, 0.0], [-2.829, -2.232, 40.068]], "species": ["Pd", "Pd", "Pd", "Pd", "Pd", "Pd", "V", "V", "V", "Pd", "Pd", "Pd", "Ge", "Ge", "Ge", "Ge", "Pd", "Pd", "Pd", "Pd", "Ge", "Ge", "Pd", "Pd", "Ge", "Ge", "Ge", "Ge", "Ge", "Ge", "Ge", "Ge", "Ge", "Ge", "Ge", "Ge", "Ge", "Ge", "Ge", "Ge", "Ge", "Ge", "Ge", "Ge", "Ge", "Ge", "Ge", "Ge", "Ge", "Ge", "Ge", "Ge", "Ge", "Ge", "Ge", "Ge", "Ge", "Ge", "Ge", "Ge", "Ge", "Ge", "Ge", "Ge", "Ge", "Ge", "Ge", "Ge", "Ge", "Ge", "Ge", "Ge", "Ge", "Ge", "Ge", "Ge", "Ge", "Ge", "Ge", "Ge", "Ge", "Ge", "Pd", "Ge", "Pd", "Ge", "Pd", "Pd", "Pd", "Ge", "Ge", "Pd", "Pd", "Ge", "Pd", "Ge", "Ge", "Ge", "Pd", "Pd", "Pd", "V", "V", "V", "Pd", "Pd", "Pd", "Pd", "Pd", "Pd", "V", "V", "V", "Pd", "Pd", "Pd", "Pd", "Pd", "Pd", "Pd", "Pd", "Pd", "V", "V", "V", "Pd", "Pd", "Pd", "Pd", "Pd", "Pd", "Pd", "Pd", "Pd", "V", "V", "V", "Pd", "Pd", "Pd"], "cartesian_positions_angstrom": [[-3.473, -5.571, -16.445], [-7.519, -2.899, -16.401], [-7.587, -5.556, -16.406], [-3.529, -2.888, -16.366], [-3.596, -0.226, -16.372], [-7.476, -0.238, -16.375], [-5.466, -4.254, -15.256], [-9.546, -6.978, -15.224], [-1.588, -1.444, -15.174], [-5.532, -6.906, -15.118], [-9.574, -4.184, -14.788], [-5.504, -1.578, -14.786], [-7.665, -2.612, -13.972], [-3.59, -5.553, -13.976], [-7.477, -5.634, -13.935], [-3.449, -2.687, -13.737], [-3.43, -0.119, -13.544], [-7.558, -0.068, -13.574], [-6.002, -3.944, -12.692], [-9.533, -6.129, -12.53], [-5.527, -0.581, -12.283], [-1.446, -0.054, -12.044], [-4.222, -5.791, -11.502], [-7.995, -2.22, -11.504], [-3.857, -3.252, -11.271], [-7.921, -4.752, -11.183], [-10.238, -5.965, -10.078], [-5.934, -2.094, -10.102], [-1.956, -2.046, -10.055], [-6.079, -5.956, -9.93], [-6.022, -0.009, -8.65], [-2.137, -0.026, -8.581], [-9.945, -4.016, -8.528], [-5.95, -4.01, -8.442], [-0.037, -0.011, -7.212], [-4.083, 0.01, -7.106], [-7.979, -4.007, -7.063], [-3.927, -4.002, -7.077], [-4.01, -6.047, -5.709], [-8.028, -6.022, -5.671], [-8.032, -1.977, -5.694], [-4.013, -1.996, -5.676], [-6.02, -2.007, -4.257], [-2.007, -2.007, -4.257], [-6.02, -6.02, -4.257], [-10.033, -6.02, -4.257], [-6.02, 0.0, -2.838], [-2.007, 0.0, -2.838], [-6.02, -4.013, -2.838], [-10.033, -4.013, -2.838], [-4.013, -4.013, -1.419], [-8.027, -4.013, -1.419], [0.0, 0.0, -1.419], [-4.013, 0.0, -1.419], [-4.013, -2.007, 0.0], [-8.027, -2.007, 0.0], [-4.013, -6.02, 0.0], [-8.027, -6.02, 0.0], [-10.033, -6.02, 1.419], [-6.02, -6.02, 1.419], [-6.02, -2.007, 1.419], [-2.007, -2.007, 1.419], [-10.033, -4.013, 2.838], [-6.02, -4.013, 2.838], [-6.02, 0.0, 2.838], [-2.007, 0.0, 2.838], [-8.027, -8.027, 4.257], [-4.013, -8.027, 4.257], [-4.013, -4.013, 4.257], [-8.027, -4.013, 4.257], [-7.988, -6.005, 5.716], [-4.001, -6.046, 5.656], [-4.029, -1.982, 5.663], [-8.017, -2.038, 5.723], [-2.042, -2.034, 7.075], [-5.954, -6.032, 7.138], [-5.985, -2.055, 7.175], [-10.025, -5.997, 7.121], [-2.701, -3.99, 8.396], [-2.114, -0.062, 8.488], [-10.364, -7.965, 8.613], [-5.296, -4.105, 8.545], [-9.319, -5.579, 9.825], [-8.118, -7.853, 9.896], [-5.482, -1.946, 9.848], [-0.276, -0.031, 10.171], [-3.533, -3.767, 10.722], [-6.518, -4.478, 10.759], [-2.307, -1.261, 11.11], [-9.106, -3.642, 11.358], [-4.359, -5.933, 11.493], [-7.604, -1.754, 11.933], [-7.954, -6.706, 12.073], [-5.206, -2.613, 12.238], [-10.343, -5.243, 12.815], [-10.345, -7.804, 13.061], [-2.257, -0.096, 13.211], [-6.356, -5.023, 13.199], [-8.342, -3.703, 13.983], [-4.417, -6.498, 14.11], [-4.366, -1.083, 14.115], [-4.298, -3.794, 14.312], [-8.313, -1.194, 14.371], [-8.413, -6.385, 14.553], [-2.318, -2.438, 15.474], [-6.356, -2.452, 15.529], [-10.36, -5.095, 15.56], [-10.397, -7.788, 15.589], [-6.382, -5.113, 15.634], [-6.382, -7.799, 15.658], [-8.382, -3.757, 16.906], [-4.363, -1.117, 16.94], [-4.352, -6.447, 16.954], [-4.347, -3.761, 16.917], [-8.367, -1.121, 16.964], [-8.372, -6.454, 17.042], [-2.352, -2.449, 18.244], [-10.39, -7.804, 18.284], [-6.329, -5.118, 18.308], [-10.398, -5.118, 18.272], [-6.358, -2.454, 18.266], [-6.344, -7.799, 18.308], [-8.365, -6.462, 19.648], [-4.347, -3.787, 19.618], [-8.358, -1.127, 19.616], [-4.347, -6.47, 19.655], [-8.366, -3.79, 19.615], [-4.354, -1.119, 19.602], [-10.371, -5.125, 20.965], [-6.343, -2.461, 20.974], [-6.366, -7.81, 20.962], [-10.36, -7.808, 20.973], [-6.352, -5.128, 21.004], [-2.357, -2.458, 20.968], [-4.349, -1.131, 22.288], [-4.354, -6.446, 22.279], [-8.374, -3.8, 22.28], [-8.36, -1.123, 22.267], [-8.367, -6.475, 22.287], [-4.349, -3.78, 22.336]]}}, {"contact_face": "(101)", "contact_strains_percent": [4.1, -6.8], "area_angstrom2": 96.6, "formula": "Ge101Pd75V18", "electron_barrier_eV": 0.59, "hole_barrier_eV": 0.06, "interface_energy_J_per_m2": -0.5, "depth_of_the_deepest_atom_whose_bonding_differs_from_the_bulks_angstrom": 4.3, "k_mesh": [4, 4, 1], "largest_force_eV_per_angstrom": 0.083, "relaxation_settled": true, "thickest_mixed_layer_angstrom": 4.9, "contact_atoms": 93, "contact_atoms_over_3.6_angstrom_from_the_semiconductors": 27, "structure_from_the_learned_potential": {"lattice_angstrom": [[4.013, 8.027, 0.0], [-8.027, 8.027, 0.0], [0.394, -2.317, 36.599]], "species": ["V", "V", "V", "V", "V", "V", "Ge", "Pd", "Pd", "Pd", "Pd", "Pd", "Ge", "Ge", "Pd", "Pd", "Ge", "Ge", "Pd", "Pd", "Pd", "Pd", "Pd", "Pd", "Ge", "Ge", "Pd", "Pd", "Pd", "Pd", "Ge", "Pd", "Pd", "Ge", "Ge", "Pd", "Ge", "Ge", "Ge", "Ge", "Ge", "Ge", "Ge", "Ge", "Ge", "Ge", "Ge", "Ge", "Ge", "Ge", "Ge", "Ge", "Ge", "Ge", "Ge", "Ge", "Ge", "Ge", "Ge", "Ge", "Ge", "Ge", "Ge", "Ge", "Ge", "Ge", "Ge", "Ge", "Ge", "Ge", "Ge", "Ge", "Ge", "Ge", "Ge", "Ge", "Ge", "Ge", "Ge", "Ge", "Ge", "Ge", "Ge", "Ge", "Ge", "Ge", "Ge", "Ge", "Ge", "Ge", "Ge", "Ge", "Ge", "Ge", "Ge", "Ge", "Ge", "Ge", "Ge", "Ge", "Ge", "Ge", "Ge", "Ge", "Ge", "Ge", "Ge", "Ge", "Ge", "Ge", "Ge", "Ge", "Ge", "Ge", "Ge", "Pd", "Pd", "Ge", "Pd", "Pd", "Pd", "Pd", "Ge", "Ge", "Pd", "Ge", "Pd", "Ge", "Ge", "Pd", "Ge", "Pd", "Ge", "Ge", "Pd", "Pd", "Pd", "Pd", "Pd", "Pd", "Pd", "Pd", "Pd", "Ge", "Ge", "Ge", "V", "V", "V", "V", "V", "V", "Pd", "Pd", "Pd", "Pd", "Pd", "Pd", "Pd", "Pd", "Pd", "Pd", "Pd", "Pd", "Pd", "Pd", "Pd", "Pd", "Pd", "Pd", "V", "V", "V", "V", "V", "V", "Pd", "Pd", "Pd", "Pd", "Pd", "Pd", "Pd", "Pd", "Pd", "Pd", "Pd", "Pd", "Pd", "Pd", "Pd", "Pd", "Pd", "Pd"], "cartesian_positions_angstrom": [[-4.17, 4.739, -15.263], [-6.692, 7.379, -15.23], [-2.187, 8.714, -15.161], [-1.224, 1.998, -15.03], [0.338, 6.128, -15.117], [-4.866, 11.423, -15.093], [-2.307, 11.36, -14.175], [-6.643, 9.754, -14.176], [2.62, 5.631, -13.926], [-4.041, 6.938, -13.91], [-1.87, 4.854, -13.717], [1.239, 8.147, -13.606], [0.468, 4.083, -13.522], [-1.314, 7.272, -13.304], [-3.882, 9.676, -13.338], [-2.676, 13.786, -13.273], [3.748, 7.914, -13.271], [1.272, 10.616, -13.038], [-1.023, 9.685, -12.782], [-0.434, 12.39, -12.768], [-0.434, 2.179, -12.149], [-5.876, 8.111, -12.053], [-5.669, 11.494, -12.13], [0.307, 6.002, -11.901], [-4.35, 13.392, -11.478], [-4.1, 6.226, -11.292], [-2.753, 11.45, -11.289], [-2.564, 8.113, -11.145], [-2.387, 4.127, -10.912], [1.052, 9.168, -10.862], [-4.422, 9.716, -10.83], [3.534, 7.7, -10.763], [-2.239, 14.076, -10.188], [-1.079, 10.039, -10.023], [-1.245, 6.118, -9.972], [-6.632, 9.882, -9.921], [1.684, 5.983, -9.826], [-1.058, 2.182, -9.691], [-1.986, 12.134, -8.739], [-1.973, 8.122, -8.581], [-6.095, 7.898, -8.594], [-6.072, 11.853, -8.573], [1.962, 8.083, -8.502], [-1.927, 4.133, -8.418], [-3.984, 11.973, -7.217], [-4.04, 8.018, -7.189], [-0.031, 12.089, -7.167], [3.999, 7.982, -7.077], [-0.021, 8.081, -7.058], [0.074, 4.064, -7.004], [-0.003, 1.99, -5.666], [0.008, 6.074, -5.636], [-0.004, 10.103, -5.682], [-4.012, 6.046, -5.705], [-4.008, 10.011, -5.721], [-4.019, 13.968, -5.709], [-6.02, 6.02, -4.257], [-6.02, 10.033, -4.257], [2.007, 6.02, -4.257], [-2.007, 2.007, -4.257], [-2.007, 6.02, -4.257], [-2.007, 10.033, -4.257], [-6.02, 8.027, -2.838], [-6.02, 12.04, -2.838], [2.007, 8.027, -2.838], [-2.007, 4.013, -2.838], [-2.007, 8.027, -2.838], [-2.007, 12.04, -2.838], [-4.013, 4.013, -1.419], [-4.013, 8.027, -1.419], [-4.013, 12.04, -1.419], [0.0, 0.0, -1.419], [0.0, 4.013, -1.419], [0.0, 8.027, -1.419], [-4.013, 6.02, 0.0], [-4.013, 10.033, 0.0], [-4.013, 14.047, 0.0], [0.0, 2.007, 0.0], [0.0, 6.02, 0.0], [0.0, 10.033, 0.0], [-2.007, 2.007, 1.419], [-2.007, 6.02, 1.419], [-2.007, 10.033, 1.419], [-6.02, 6.02, 1.419], [-6.02, 10.033, 1.419], [2.007, 6.02, 1.419], [-2.007, 4.013, 2.838], [-2.007, 8.027, 2.838], [-2.007, 12.04, 2.838], [-6.02, 8.027, 2.838], [-6.02, 12.04, 2.838], [2.007, 8.027, 2.838], [0.0, 0.0, 4.257], [0.0, 4.013, 4.257], [0.0, 8.027, 4.257], [-4.013, 4.013, 4.257], [-4.013, 8.027, 4.257], [-4.013, 12.04, 4.257], [-0.024, 2.006, 5.743], [0.022, 6.017, 5.678], [0.094, 10.034, 5.736], [-4.02, 6.011, 5.647], [-4.065, 10.036, 5.68], [-4.011, 14.041, 5.679], [-2.002, 10.14, 6.995], [-2.023, 6.091, 7.074], [2.019, 5.87, 7.082], [-6.004, 5.949, 7.085], [-6.055, 9.965, 7.203], [-1.962, 2.085, 7.345], [-2.137, 8.159, 8.401], [-5.951, 7.865, 8.576], [-2.206, 12.016, 8.589], [-5.966, 11.967, 8.653], [-1.88, 4.205, 8.702], [-0.21, 0.878, 8.837], [-3.869, 6.214, 9.11], [1.887, 7.319, 9.041], [-4.126, 8.926, 9.825], [1.287, 9.65, 9.862], [-0.382, 7.301, 10.068], [-1.54, 9.958, 10.158], [0.163, 4.863, 10.177], [-4.079, 3.995, 10.228], [-4.038, 11.799, 10.203], [-4.436, 14.218, 10.574], [-6.612, 7.85, 10.992], [-0.45, 1.614, 11.253], [-2.63, 7.503, 11.243], [-1.784, 3.761, 11.363], [-5.695, 10.343, 11.435], [-4.372, 5.889, 11.879], [0.664, 8.416, 12.03], [-2.616, 10.813, 12.207], [0.751, 3.836, 12.525], [-3.026, 13.346, 12.496], [-0.072, 10.787, 12.522], [-1.017, 6.11, 12.58], [3.043, 7.457, 12.68], [-4.337, 8.662, 12.686], [-1.657, 8.706, 13.496], [-4.62, 11.372, 13.554], [-1.113, 2.07, 13.602], [1.225, 6.002, 13.712], [-3.25, 4.755, 13.716], [-6.335, 7.418, 13.65], [0.966, 8.437, 14.548], [-6.515, 9.799, 14.531], [-0.932, 4.388, 14.65], [-3.55, 7.107, 14.621], [-1.775, 11.092, 14.646], [-4.358, 13.755, 14.695], [-5.671, 5.459, 15.137], [-3.7, 9.512, 15.304], [-0.354, 0.121, 15.306], [1.622, 4.159, 15.357], [-3.089, 2.804, 15.288], [-0.986, 6.805, 15.314], [-5.679, 7.886, 16.21], [-3.718, 11.946, 16.228], [-0.382, 2.552, 16.267], [1.632, 6.609, 16.293], [-3.051, 5.237, 16.289], [-1.039, 9.254, 16.216], [-3.718, 14.411, 17.169], [-5.755, 10.362, 17.171], [1.645, 9.064, 17.215], [-0.387, 5.022, 17.198], [-1.066, 11.716, 17.163], [-3.029, 7.719, 17.171], [2.288, 4.745, 18.076], [0.289, 0.733, 18.022], [-0.368, 7.403, 18.018], [-2.373, 3.379, 18.067], [-3.079, 10.092, 18.033], [-5.065, 6.085, 18.012], [-3.071, 12.486, 18.85], [-4.995, 8.461, 18.896], [2.326, 7.145, 18.926], [0.236, 3.125, 18.916], [-0.319, 9.734, 18.911], [-2.395, 5.799, 18.866], [-7.02, 6.913, 19.772], [-5.086, 10.945, 19.808], [-1.726, 1.493, 20.073], [0.303, 5.653, 19.846], [-4.408, 4.208, 19.768], [-2.334, 8.243, 19.838], [-5.009, 13.365, 20.76], [-7.035, 9.351, 20.662], [0.302, 7.974, 21.156], [-1.786, 4.029, 20.687], [-2.483, 10.708, 20.688], [-4.333, 6.624, 20.753]]}, "structure_relaxed_in_r2scan": {"lattice_angstrom": [[4.013, 8.027, 0.0], [-8.027, 8.027, 0.0], [0.406, -2.301, 36.568]], "species": ["V", "V", "V", "V", "V", "V", "Ge", "Pd", "Pd", "Pd", "Pd", "Pd", "Ge", "Ge", "Pd", "Pd", "Ge", "Ge", "Pd", "Pd", "Pd", "Pd", "Pd", "Pd", "Ge", "Ge", "Pd", "Pd", "Pd", "Pd", "Ge", "Pd", "Pd", "Ge", "Ge", "Pd", "Ge", "Ge", "Ge", "Ge", "Ge", "Ge", "Ge", "Ge", "Ge", "Ge", "Ge", "Ge", "Ge", "Ge", "Ge", "Ge", "Ge", "Ge", "Ge", "Ge", "Ge", "Ge", "Ge", "Ge", "Ge", "Ge", "Ge", "Ge", "Ge", "Ge", "Ge", "Ge", "Ge", "Ge", "Ge", "Ge", "Ge", "Ge", "Ge", "Ge", "Ge", "Ge", "Ge", "Ge", "Ge", "Ge", "Ge", "Ge", "Ge", "Ge", "Ge", "Ge", "Ge", "Ge", "Ge", "Ge", "Ge", "Ge", "Ge", "Ge", "Ge", "Ge", "Ge", "Ge", "Ge", "Ge", "Ge", "Ge", "Ge", "Ge", "Ge", "Ge", "Ge", "Ge", "Ge", "Ge", "Ge", "Ge", "Ge", "Pd", "Pd", "Ge", "Pd", "Pd", "Pd", "Pd", "Ge", "Ge", "Pd", "Ge", "Pd", "Ge", "Ge", "Pd", "Ge", "Pd", "Ge", "Ge", "Pd", "Pd", "Pd", "Pd", "Pd", "Pd", "Pd", "Pd", "Pd", "Ge", "Ge", "Ge", "V", "V", "V", "V", "V", "V", "Pd", "Pd", "Pd", "Pd", "Pd", "Pd", "Pd", "Pd", "Pd", "Pd", "Pd", "Pd", "Pd", "Pd", "Pd", "Pd", "Pd", "Pd", "V", "V", "V", "V", "V", "V", "Pd", "Pd", "Pd", "Pd", "Pd", "Pd", "Pd", "Pd", "Pd", "Pd", "Pd", "Pd", "Pd", "Pd", "Pd", "Pd", "Pd", "Pd"], "cartesian_positions_angstrom": [[-4.181, 4.79, -15.252], [-6.721, 7.377, -15.184], [-2.222, 8.741, -15.113], [-1.22, 1.944, -15.004], [0.35, 6.068, -15.098], [-4.89, 11.422, -15.063], [-2.275, 11.339, -14.182], [-6.659, 9.729, -14.152], [2.696, 5.664, -13.902], [-3.974, 6.946, -13.866], [-1.801, 4.736, -13.748], [1.155, 8.131, -13.7], [0.588, 4.081, -13.542], [-1.319, 7.187, -13.324], [-3.886, 9.719, -13.307], [-2.588, 13.795, -13.254], [3.715, 7.951, -13.247], [1.276, 10.544, -13.041], [-1.064, 9.617, -12.708], [-0.4, 12.305, -12.797], [-0.415, 2.261, -12.127], [-5.868, 8.096, -12.009], [-5.656, 11.525, -12.033], [0.348, 5.962, -11.874], [-4.345, 13.457, -11.514], [-4.203, 6.154, -11.324], [-2.772, 11.496, -11.254], [-2.566, 7.947, -11.131], [-2.323, 4.16, -10.942], [1.062, 9.208, -10.841], [-4.364, 9.674, -10.818], [3.556, 7.757, -10.735], [-2.292, 14.091, -10.128], [-1.148, 9.978, -10.04], [-1.199, 6.104, -9.951], [-6.602, 9.888, -9.913], [1.742, 5.975, -9.804], [-1.038, 2.219, -9.686], [-1.987, 12.125, -8.727], [-1.973, 8.082, -8.552], [-6.083, 7.904, -8.564], [-6.053, 11.852, -8.541], [1.948, 8.093, -8.521], [-1.944, 4.142, -8.422], [-3.973, 11.986, -7.202], [-4.04, 8.014, -7.162], [-0.043, 12.078, -7.16], [3.995, 8.007, -7.077], [-0.012, 8.074, -7.046], [0.077, 4.078, -7.007], [-0.009, 2.007, -5.664], [0.006, 6.072, -5.63], [-0.008, 10.097, -5.677], [-4.014, 6.034, -5.694], [-4.006, 10.022, -5.71], [-4.021, 13.986, -5.704], [-6.02, 6.02, -4.257], [-6.02, 10.033, -4.257], [2.007, 6.02, -4.257], [-2.007, 2.007, -4.257], [-2.007, 6.02, -4.257], [-2.007, 10.033, -4.257], [-6.02, 8.027, -2.838], [-6.02, 12.04, -2.838], [2.007, 8.027, -2.838], [-2.007, 4.013, -2.838], [-2.007, 8.027, -2.838], [-2.007, 12.04, -2.838], [-4.013, 4.013, -1.419], [-4.013, 8.027, -1.419], [-4.013, 12.04, -1.419], [0.0, 0.0, -1.419], [0.0, 4.013, -1.419], [0.0, 8.027, -1.419], [-4.013, 6.02, 0.0], [-4.013, 10.033, 0.0], [-4.013, 14.047, 0.0], [0.0, 2.007, 0.0], [0.0, 6.02, 0.0], [0.0, 10.033, 0.0], [-2.007, 2.007, 1.419], [-2.007, 6.02, 1.419], [-2.007, 10.033, 1.419], [-6.02, 6.02, 1.419], [-6.02, 10.033, 1.419], [2.007, 6.02, 1.419], [-2.007, 4.013, 2.838], [-2.007, 8.027, 2.838], [-2.007, 12.04, 2.838], [-6.02, 8.027, 2.838], [-6.02, 12.04, 2.838], [2.007, 8.027, 2.838], [0.0, 0.0, 4.257], [0.0, 4.013, 4.257], [0.0, 8.027, 4.257], [-4.013, 4.013, 4.257], [-4.013, 8.027, 4.257], [-4.013, 12.04, 4.257], [-0.02, 2.013, 5.716], [0.002, 6.013, 5.679], [0.1, 10.025, 5.737], [-4.039, 6.001, 5.641], [-4.078, 10.04, 5.67], [-4.022, 14.045, 5.67], [-2.014, 10.13, 6.978], [-2.062, 6.107, 7.08], [2.002, 5.871, 7.07], [-6.019, 5.965, 7.098], [-6.064, 9.975, 7.191], [-1.93, 2.082, 7.336], [-2.137, 8.172, 8.42], [-5.933, 7.881, 8.583], [-2.211, 12.012, 8.575], [-5.95, 11.976, 8.645], [-1.843, 4.199, 8.679], [-0.226, 0.838, 8.868], [-3.842, 6.246, 9.14], [1.841, 7.335, 9.015], [-4.112, 8.943, 9.848], [1.275, 9.684, 9.857], [-0.389, 7.36, 10.05], [-1.569, 10.021, 10.131], [0.198, 4.922, 10.151], [-4.06, 4.011, 10.206], [-4.031, 11.827, 10.218], [-4.439, 14.264, 10.511], [-6.598, 7.836, 11.011], [-0.428, 1.632, 11.258], [-2.64, 7.515, 11.264], [-1.736, 3.798, 11.306], [-5.673, 10.31, 11.458], [-4.324, 5.84, 11.939], [0.666, 8.414, 12.03], [-2.581, 10.861, 12.215], [0.774, 3.836, 12.523], [-3.054, 13.364, 12.463], [-0.034, 10.795, 12.46], [-1.016, 6.133, 12.555], [3.015, 7.459, 12.702], [-4.402, 8.593, 12.745], [-1.65, 8.734, 13.483], [-4.606, 11.372, 13.535], [-1.126, 2.09, 13.58], [1.191, 5.98, 13.763], [-3.16, 4.7, 13.735], [-6.387, 7.387, 13.705], [0.95, 8.474, 14.511], [-6.54, 9.817, 14.499], [-0.857, 4.373, 14.653], [-3.491, 7.077, 14.6], [-1.782, 11.077, 14.623], [-4.345, 13.74, 14.679], [-5.611, 5.449, 15.103], [-3.705, 9.498, 15.294], [-0.364, 0.143, 15.291], [1.664, 4.161, 15.389], [-3.086, 2.788, 15.32], [-0.941, 6.808, 15.296], [-5.68, 7.873, 16.183], [-3.676, 11.942, 16.214], [-0.385, 2.556, 16.282], [1.642, 6.62, 16.305], [-3.02, 5.225, 16.294], [-1.035, 9.246, 16.231], [-3.725, 14.402, 17.142], [-5.733, 10.352, 17.156], [1.659, 9.068, 17.238], [-0.37, 5.029, 17.202], [-1.055, 11.716, 17.154], [-3.011, 7.707, 17.149], [2.273, 4.753, 18.096], [0.32, 0.729, 18.01], [-0.344, 7.408, 18.054], [-2.369, 3.383, 18.102], [-3.081, 10.098, 18.012], [-5.059, 6.087, 17.976], [-3.075, 12.476, 18.837], [-4.972, 8.459, 18.877], [2.359, 7.156, 18.934], [0.23, 3.127, 18.914], [-0.312, 9.766, 18.919], [-2.381, 5.809, 18.876], [-6.98, 6.899, 19.722], [-5.083, 10.931, 19.782], [-1.735, 1.497, 20.071], [0.328, 5.668, 19.848], [-4.427, 4.243, 19.764], [-2.332, 8.258, 19.801], [-4.97, 13.349, 20.733], [-7.038, 9.326, 20.623], [0.267, 7.998, 21.138], [-1.764, 4.042, 20.702], [-2.497, 10.708, 20.703], [-4.324, 6.637, 20.756]]}}, {"contact_face": "(001)", "contact_strains_percent": [4.5, 4.5], "area_angstrom2": 80.5, "formula": "Ge85Pd57V15", "electron_barrier_eV": 0.54, "hole_barrier_eV": 0.11, "interface_energy_J_per_m2": -0.1, "depth_of_the_deepest_atom_whose_bonding_differs_from_the_bulks_angstrom": 4.3, "k_mesh": [4, 4, 1], "largest_force_eV_per_angstrom": 0.064, "relaxation_settled": true, "thickest_mixed_layer_angstrom": 4.4, "contact_atoms": 72, "contact_atoms_over_3.6_angstrom_from_the_semiconductors": 20, "structure_from_the_learned_potential": {"lattice_angstrom": [[4.013, 8.027, 0.0], [-8.027, 4.013, 0.0], [4.561, 2.146, 36.249]], "species": ["V", "V", "V", "V", "V", "Pd", "Pd", "Pd", "Pd", "Pd", "Ge", "Ge", "Ge", "Ge", "Ge", "Pd", "Pd", "Pd", "Pd", "Ge", "Ge", "Pd", "Pd", "Pd", "Pd", "Pd", "Ge", "Ge", "Pd", "Ge", "Pd", "Ge", "Ge", "Pd", "Ge", "Ge", "Ge", "Ge", "Ge", "Ge", "Ge", "Ge", "Ge", "Ge", "Ge", "Ge", "Ge", "Ge", "Ge", "Ge", "Ge", "Ge", "Ge", "Ge", "Ge", "Ge", "Ge", "Ge", "Ge", "Ge", "Ge", "Ge", "Ge", "Ge", "Ge", "Ge", "Ge", "Ge", "Ge", "Ge", "Ge", "Ge", "Ge", "Ge", "Ge", "Ge", "Ge", "Ge", "Ge", "Ge", "Ge", "Ge", "Ge", "Ge", "Ge", "Ge", "Ge", "Ge", "Ge", "Ge", "Ge", "Ge", "Ge", "Ge", "Ge", "Ge", "Ge", "Pd", "Ge", "Pd", "Pd", "Pd", "Ge", "Ge", "Pd", "Ge", "Pd", "Pd", "Pd", "Pd", "Pd", "Ge", "Ge", "Ge", "Ge", "Ge", "Ge", "Pd", "Pd", "Pd", "Pd", "Pd", "V", "V", "V", "V", "V", "Pd", "Pd", "Pd", "Pd", "Pd", "Pd", "Pd", "Pd", "Pd", "Pd", "V", "V", "V", "V", "V", "Pd", "Pd", "Pd", "Pd", "Pd", "Pd", "Pd", "Pd", "Pd", "Pd", "Pd", "Pd", "Pd", "Pd", "Pd"], "cartesian_positions_angstrom": [[-0.361, 2.5, -14.872], [-2.678, 5.801, -14.73], [-5.317, 6.042, -14.664], [0.337, 8.287, -14.709], [-5.938, 3.542, -14.665], [-3.167, 2.985, -14.618], [-2.178, 8.818, -14.64], [-0.043, 5.482, -14.531], [-5.17, 9.018, -14.506], [3.449, 7.788, -14.429], [1.157, 3.675, -13.31], [-3.689, 7.556, -13.188], [-1.939, 1.517, -13.082], [1.649, 6.729, -13.008], [-4.038, 4.556, -12.901], [-7.057, 5.222, -12.768], [-1.097, 7.221, -12.697], [-0.967, 10.148, -12.583], [-1.485, 4.116, -12.517], [-3.457, 10.918, -11.975], [-0.156, 5.66, -11.1], [-3.043, 8.604, -11.064], [1.075, 8.754, -10.906], [0.897, 3.36, -10.897], [-5.254, 4.526, -10.821], [2.305, 6.02, -10.599], [-4.759, 6.881, -10.507], [-1.445, 2.582, -10.383], [-2.457, 5.95, -10.121], [-1.018, 9.891, -10.063], [-0.018, 0.526, -10.022], [1.93, 7.818, -8.72], [-2.032, 7.927, -8.673], [0.081, 6.043, -8.733], [-2.021, 4.121, -8.511], [-5.917, 3.786, -8.572], [2.005, 4.25, -8.61], [4.001, 7.958, -7.248], [0.006, 3.959, -7.079], [-0.022, 8.104, -7.099], [-4.008, 8.073, -7.157], [-4.011, 4.082, -7.077], [0.004, 10.106, -5.665], [-4.022, 6.086, -5.686], [-4.012, 10.038, -5.698], [0.007, 1.913, -5.722], [0.001, 6.03, -5.683], [2.007, 6.02, -4.257], [-2.007, 2.007, -4.257], [-2.007, 6.02, -4.257], [-2.007, 10.033, -4.257], [-6.02, 6.02, -4.257], [2.007, 8.027, -2.838], [-2.007, 4.013, -2.838], [-2.007, 8.027, -2.838], [-6.02, 4.013, -2.838], [-6.02, 8.027, -2.838], [-4.013, 8.027, -1.419], [0.0, 0.0, -1.419], [0.0, 4.013, -1.419], [0.0, 8.027, -1.419], [-4.013, 4.013, -1.419], [-4.013, 10.033, 0.0], [0.0, 2.007, 0.0], [0.0, 6.02, 0.0], [0.0, 10.033, 0.0], [-4.013, 6.02, 0.0], [-2.007, 6.02, 1.419], [-2.007, 10.033, 1.419], [-6.02, 6.02, 1.419], [2.007, 6.02, 1.419], [-2.007, 2.007, 1.419], [-2.007, 8.027, 2.838], [-6.02, 4.013, 2.838], [-6.02, 8.027, 2.838], [2.007, 8.027, 2.838], [-2.007, 4.013, 2.838], [0.0, 4.013, 4.257], [0.0, 8.027, 4.257], [-4.013, 4.013, 4.257], [-4.013, 8.027, 4.257], [0.0, 0.0, 4.257], [0.04, 6.015, 5.704], [-0.026, 10.037, 5.733], [-4.0, 6.018, 5.656], [-3.992, 10.028, 5.72], [-0.085, 2.011, 5.646], [-6.068, 6.094, 6.981], [-2.009, 5.959, 7.085], [2.056, 5.982, 7.181], [-2.04, 2.068, 7.181], [-2.014, 10.032, 7.226], [-6.029, 4.205, 8.512], [1.97, 8.034, 8.586], [-2.049, 7.883, 8.615], [1.853, 3.923, 8.606], [-1.836, 4.067, 8.702], [-0.103, 1.966, 9.124], [-0.091, 7.124, 9.887], [-2.15, 10.061, 9.974], [0.085, 4.613, 10.128], [-3.09, 2.527, 10.176], [-3.927, 7.264, 10.164], [-3.902, 11.828, 10.243], [-5.06, 9.548, 10.25], [-4.293, 4.696, 10.209], [1.805, 8.024, 11.241], [0.042, 1.484, 12.089], [-2.591, 4.5, 12.292], [-5.629, 7.527, 12.279], [-0.275, 6.439, 12.281], [-5.583, 4.847, 12.447], [-2.697, 7.16, 12.46], [-2.108, 9.962, 12.436], [-3.284, 1.782, 12.55], [-0.126, 3.931, 12.544], [2.854, 6.181, 12.665], [-3.38, 11.554, 13.957], [-0.921, 8.378, 14.049], [-4.141, 5.991, 14.124], [-1.628, 2.703, 14.146], [1.296, 5.132, 14.242], [1.816, 7.98, 14.239], [-4.563, 3.18, 14.243], [-3.765, 8.768, 14.282], [1.102, 2.352, 14.422], [-1.406, 5.548, 14.485], [0.647, 9.587, 16.03], [-5.768, 4.715, 16.015], [-0.179, 3.912, 16.131], [-2.563, 7.208, 16.063], [3.058, 6.379, 16.015], [0.238, 6.821, 16.073], [-2.165, 9.983, 15.978], [-0.538, 1.074, 16.008], [-2.996, 4.315, 16.057], [-5.342, 7.579, 16.072], [-3.352, 11.572, 17.918], [-1.796, 2.755, 17.908], [-4.207, 5.881, 17.917], [1.533, 5.158, 17.865], [-0.953, 8.44, 17.928], [1.855, 8.0, 17.906], [-4.608, 3.114, 17.944], [1.078, 2.279, 17.87], [-1.399, 5.58, 17.87], [-3.754, 8.816, 17.921], [-0.557, 1.171, 19.724], [-2.966, 4.392, 19.713], [-5.381, 7.5, 19.728], [0.231, 6.776, 19.715], [-2.171, 9.932, 19.808], [3.036, 6.357, 19.743], [0.667, 9.569, 19.787], [-5.799, 4.771, 19.781], [-0.119, 3.982, 19.628], [-2.539, 7.171, 19.765]]}, "structure_relaxed_in_r2scan": {"lattice_angstrom": [[4.013, 8.027, 0.0], [-8.027, 4.013, 0.0], [4.537, 2.106, 36.127]], "species": ["V", "V", "V", "V", "V", "Pd", "Pd", "Pd", "Pd", "Pd", "Ge", "Ge", "Ge", "Ge", "Ge", "Pd", "Pd", "Pd", "Pd", "Ge", "Ge", "Pd", "Pd", "Pd", "Pd", "Pd", "Ge", "Ge", "Pd", "Ge", "Pd", "Ge", "Ge", "Pd", "Ge", "Ge", "Ge", "Ge", "Ge", "Ge", "Ge", "Ge", "Ge", "Ge", "Ge", "Ge", "Ge", "Ge", "Ge", "Ge", "Ge", "Ge", "Ge", "Ge", "Ge", "Ge", "Ge", "Ge", "Ge", "Ge", "Ge", "Ge", "Ge", "Ge", "Ge", "Ge", "Ge", "Ge", "Ge", "Ge", "Ge", "Ge", "Ge", "Ge", "Ge", "Ge", "Ge", "Ge", "Ge", "Ge", "Ge", "Ge", "Ge", "Ge", "Ge", "Ge", "Ge", "Ge", "Ge", "Ge", "Ge", "Ge", "Ge", "Ge", "Ge", "Ge", "Ge", "Pd", "Ge", "Pd", "Pd", "Pd", "Ge", "Ge", "Pd", "Ge", "Pd", "Pd", "Pd", "Pd", "Pd", "Ge", "Ge", "Ge", "Ge", "Ge", "Ge", "Pd", "Pd", "Pd", "Pd", "Pd", "V", "V", "V", "V", "V", "Pd", "Pd", "Pd", "Pd", "Pd", "Pd", "Pd", "Pd", "Pd", "Pd", "V", "V", "V", "V", "V", "Pd", "Pd", "Pd", "Pd", "Pd", "Pd", "Pd", "Pd", "Pd", "Pd", "Pd", "Pd", "Pd", "Pd", "Pd"], "cartesian_positions_angstrom": [[-0.272, 2.606, -14.844], [-2.649, 5.859, -14.647], [-5.33, 6.109, -14.57], [0.344, 8.302, -14.64], [-5.933, 3.562, -14.541], [-3.123, 2.996, -14.555], [-2.212, 8.767, -14.587], [-0.014, 5.464, -14.494], [-5.135, 9.039, -14.44], [3.459, 7.776, -14.363], [1.226, 3.728, -13.151], [-3.703, 7.55, -13.05], [-1.83, 1.566, -13.055], [1.601, 6.76, -12.964], [-3.983, 4.562, -12.858], [-7.188, 5.31, -12.652], [-1.105, 7.238, -12.648], [-0.947, 10.136, -12.552], [-1.457, 4.106, -12.479], [-3.416, 10.91, -12.03], [-0.103, 5.675, -11.092], [-3.066, 8.632, -10.982], [1.104, 8.696, -10.943], [0.896, 3.348, -10.758], [-5.319, 4.48, -10.863], [2.338, 5.999, -10.573], [-4.759, 6.81, -10.376], [-1.468, 2.554, -10.337], [-2.431, 5.96, -10.18], [-0.973, 9.865, -10.056], [-0.058, 0.469, -9.997], [1.921, 7.732, -8.707], [-2.045, 7.918, -8.655], [0.107, 5.921, -8.708], [-2.038, 4.132, -8.516], [-5.944, 3.718, -8.593], [2.03, 4.213, -8.541], [3.987, 7.939, -7.248], [-0.024, 3.935, -7.05], [-0.015, 8.074, -7.134], [-3.99, 8.062, -7.111], [-4.035, 4.069, -7.094], [0.001, 10.083, -5.677], [-4.024, 6.057, -5.67], [-4.008, 10.031, -5.681], [0.009, 1.889, -5.71], [-0.004, 6.015, -5.67], [2.007, 6.02, -4.257], [-2.007, 2.007, -4.257], [-2.007, 6.02, -4.257], [-2.007, 10.033, -4.257], [-6.02, 6.02, -4.257], [2.007, 8.027, -2.838], [-2.007, 4.013, -2.838], [-2.007, 8.027, -2.838], [-6.02, 4.013, -2.838], [-6.02, 8.027, -2.838], [-4.013, 8.027, -1.419], [0.0, 0.0, -1.419], [0.0, 4.013, -1.419], [0.0, 8.027, -1.419], [-4.013, 4.013, -1.419], [-4.013, 10.033, 0.0], [0.0, 2.007, 0.0], [0.0, 6.02, 0.0], [0.0, 10.033, 0.0], [-4.013, 6.02, 0.0], [-2.007, 6.02, 1.419], [-2.007, 10.033, 1.419], [-6.02, 6.02, 1.419], [2.007, 6.02, 1.419], [-2.007, 2.007, 1.419], [-2.007, 8.027, 2.838], [-6.02, 4.013, 2.838], [-6.02, 8.027, 2.838], [2.007, 8.027, 2.838], [-2.007, 4.013, 2.838], [0.0, 4.013, 4.257], [0.0, 8.027, 4.257], [-4.013, 4.013, 4.257], [-4.013, 8.027, 4.257], [0.0, 0.0, 4.257], [0.016, 6.018, 5.695], [-0.018, 10.037, 5.725], [-3.986, 6.015, 5.651], [-4.0, 10.026, 5.713], [-0.06, 2.014, 5.651], [-6.042, 6.102, 6.995], [-2.015, 5.972, 7.11], [2.034, 5.967, 7.154], [-2.022, 2.071, 7.176], [-2.014, 10.042, 7.206], [-6.067, 4.195, 8.509], [1.948, 8.025, 8.552], [-2.071, 7.913, 8.636], [1.819, 3.936, 8.608], [-1.81, 4.06, 8.725], [-0.151, 2.009, 9.17], [-0.09, 7.113, 9.871], [-2.099, 10.063, 9.98], [0.09, 4.61, 10.177], [-3.126, 2.514, 10.095], [-3.936, 7.225, 10.176], [-3.862, 11.818, 10.259], [-5.03, 9.522, 10.196], [-4.308, 4.702, 10.198], [1.833, 8.036, 11.149], [0.018, 1.52, 12.057], [-2.63, 4.443, 12.242], [-5.542, 7.569, 12.269], [-0.158, 6.448, 12.279], [-5.599, 4.905, 12.391], [-2.648, 7.061, 12.418], [-2.095, 9.997, 12.449], [-3.292, 1.744, 12.484], [-0.121, 3.942, 12.594], [2.839, 6.216, 12.615], [-3.393, 11.58, 13.92], [-0.956, 8.377, 14.013], [-4.14, 5.965, 14.087], [-1.685, 2.683, 14.115], [1.362, 5.115, 14.231], [1.805, 7.992, 14.192], [-4.497, 3.206, 14.211], [-3.798, 8.745, 14.237], [1.107, 2.347, 14.367], [-1.39, 5.549, 14.427], [0.634, 9.59, 16.026], [-5.772, 4.727, 15.99], [-0.19, 3.907, 16.088], [-2.566, 7.202, 16.006], [3.081, 6.368, 16.006], [0.251, 6.832, 16.021], [-2.163, 9.996, 15.948], [-0.543, 1.07, 15.988], [-2.984, 4.331, 16.044], [-5.343, 7.557, 16.067], [-3.361, 11.582, 17.857], [-1.78, 2.759, 17.863], [-4.205, 5.883, 17.893], [1.504, 5.162, 17.809], [-0.981, 8.413, 17.839], [1.841, 7.974, 17.871], [-4.6, 3.142, 17.891], [1.055, 2.292, 17.847], [-1.364, 5.616, 17.83], [-3.734, 8.794, 17.886], [-0.565, 1.158, 19.677], [-2.937, 4.379, 19.646], [-5.362, 7.494, 19.699], [0.212, 6.79, 19.724], [-2.132, 9.936, 19.729], [3.022, 6.354, 19.678], [0.632, 9.546, 19.729], [-5.798, 4.766, 19.722], [-0.136, 3.989, 19.608], [-2.53, 7.151, 19.733]]}}], "notes_on_the_results": {"notes": ["at hole barriers under 0.02 eV the Fermi level is inside r²SCAN's own valence band, whose holes may hold the barrier up", "in all of its cells the two crystals have mixed, so the interface isn't abrupt: the barrier there is that of the mixed layer found, and not of the contact's own crystal and face, and the interface energy includes the heat of that reaction, as far as this thin cell and short search let it go", "the search could add or remove atoms at the chemical potentials given, as if from a reservoir, and the interface energy includes what that gained; had the two crystals been their only source, with pure elements left over, the same cells would give 0.02 J/m², or less if those elements reacted in turn"]}, "run_times": ["structure search with the learned potential PET-MAD, 6 runs (119 to 194 atoms): 428 to 1,162 s each on 16 vCPUs (AMD EPYC, Intel Xeon).", "r²SCAN relaxation in our DFT code, 3 runs (126 to 157 atoms): 252 to 468 s each on 16 vCPUs (AMD EPYC).", "r²SCAN single point in our DFT code (126 atoms): 868 s on 16 vCPUs (AMD EPYC).", "r²SCAN single point in our DFT code (140 atoms): 303 s on 16 vCPUs (AMD EPYC).", "r²SCAN relaxation in our DFT code (194 atoms): 298 s on 60 vCPUs (Intel Xeon).", "r²SCAN single point in our DFT code, 2 runs (157 to 194 atoms): 221 to 1,097 s each on 60 vCPUs (AMD EPYC, Intel Xeon)."]}